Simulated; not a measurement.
{"formula": "Mg2ZrRh4Ga", "space_group": "P4/mmm", "property": "Bader charges", "method": {"name": "r²SCAN, with Bader's analysis of the density", "program": "our DFT code", "known_error": "In our tests on over 100 crystals, our DFT code's and VASP's mean charges of an element differed by 0.01 e in the median, and by about 0.3 e at most, in perchlorates, where our DFT code's match a calculation with all the electrons."}, "notes": ["A Bader charge is not an oxidation state: in a salt it's usually smaller, and in an alloy it also counts how the atoms share the space.", "Our own script averages the atoms' charges, and gives any maximum of the density on a bond between two like atoms of a non-metal or metalloid to those atoms.", "Electrons between the atoms, as in an electride, count as an atom's unless the density has a maximum there."], "structure": {"cell": {"a": 4.373, "c": 6.266}, "sites": [["Mg", "1a", 0, 0, 0], ["Mg", "1d", 0.5, 0.5, 0.5], ["Zr", "1b", 0, 0, 0.5], ["Rh", "4i", 0, 0.5, 0.239], ["Ga", "1c", 0.5, 0.5, 0]], "relaxed_in": "r²SCAN", "starting_structure": "a calculated one from the Open Quantum Materials Database"}, "values": {"mean_charges_e": {"Mg": 1.59, "Zr": 1.65, "Rh": -1.31, "Ga": 0.41}, "mean_basin_volumes_Å3": {"Mg": 5.0, "Zr": 12.6, "Rh": 21.1, "Ga": 12.8}}, "ground_state": {"method": "r²SCAN", "program": "our DFT code", "energy_above_hull_meV_per_atom": 0, "magnetic_order": "none"}, "run_times": {"this_property": ["Our DFT code, r²SCAN single point with Bader charges (8 atoms, 720 k-points): 20 s on 4 vCPUs (AMD EPYC)."]}}